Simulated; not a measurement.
{"formula": "NpO2Cl2", "space_group": "Pnma", "property": "orbital make-up of the electronic states", "method": {"name": "r²SCAN+U (U = 1 eV on Np), with Löwdin's projections of the states", "program": "dft", "known_error": "We haven't tested it with a U on an f shell, and without a U another choice of orbitals often changes a share by 10 to 60% of itself, and typically moves a centre by 0.1 eV, or by 0.3 for an early metal's d and 0.7 for a metal's p."}, "notes": ["The DFT code projects the states on free atoms' orbitals, made orthogonal by Löwdin's method, and our own script averages over energy, so counts and shares are approximate.", "A shell's centre is the mean energy of the middle 80% of its filled states, over all its element's atoms, and its marks are the means around their 10% and 90% points. Its count includes its share of the bonds, so a formally empty shell has one too.", "What a shell has below the lowest energy that is counted, as in the 2s bands of N, O and F, is left out, so its count can be short.", "Energies are from the valence-band top, and states are counted down to −12 eV. A shell may have gaps between its marks, so its centre is a mean and needn't be a level. Weight in a distant band can pull a mark far out, and the centre too.", "The U lowers the filled states of the shell that it acts on and raises the empty ones, so these figures depend on its size.", "In reality the 5f states of Np are much changed by spin–orbit coupling and by correlation, which are left out, so their figures are only a rough guide.", "The shares of the highest filled and the lowest empty state are means over any states that are degenerate with them. Those within 0.3 eV can differ, since a flatter band nearby can outweigh that state.", "The rest of the states lies in shells that aren't named, such as most elements' outer s, or in no orbital, as between the atoms. Most metals' empty p shells aren't projected on, so their neighbours' counts and shares take in part of that weight.", "The d shell of Np is wide enough to take in part of the neighbours' states, so its weight in the filled states can be too high.", "The remaining notes are on the crystal's structure and ground state.", "The ground state's moments on neptunium are the spins alone, without the orbital moments that spin–orbit coupling brings. The real moments on neptunium, and their order, may be quite different, or they may vanish.", "With spin–orbit coupling a gap in r²SCAN+U is usually too narrow, so it needn't be nearer the real one than the gap without.", "r²SCAN+U can choose the wrong magnetic order, or give one to a crystal that really has none."], "caution": "The crystal's structure or ground state is in some doubt; see the notes after the results.", "structure": {"cell": {"a": 5.806, "b": 8.402, "c": 8.805}, "sites": [["Np", "4c", 0.0747, 0.25, 0.0724], ["O", "4c", 0.3038, 0.25, 0.9484], ["O", "4c", 0.3442, 0.25, 0.2926], ["Cl", "8d", 0.178, 0.5585, 0.1266]], "relaxed_in": "r²SCAN+U (U = 1 eV on Np)", "starting_structure": "a guess, made by putting other elements into another crystal's structure, and relaxing or resizing it with learned potentials"}, "values": {"filled_shells": {"Np 6d": {"electrons_per_atom": 1.7, "centre_eV": -3.25, "lower_mark_eV": -4.1, "upper_mark_eV": -1.6}, "Np 5f": {"electrons_per_atom": 3.7, "centre_eV": -1.81, "lower_mark_eV": -3.1, "upper_mark_eV": -0.3}, "O 2p": {"electrons_per_atom": 4.2, "centre_eV": -3.2, "lower_mark_eV": -4.1, "upper_mark_eV": -1.8}, "Cl 3p": {"electrons_per_atom": 5.3, "centre_eV": -1.17, "lower_mark_eV": -2.7, "upper_mark_eV": -0.3}}, "shares_within_0.3_eV_of_the_valence_band_top_percent": {"Cl 3p": 70, "Np 5f": 25, "O 2p": 3, "Np 6d": 1, "the rest": 1}, "shares_within_0.3_eV_of_the_conduction_band_bottom_percent": {"Np 5f": 87, "Cl 3p": 9, "O 2p": 2, "Np 6d": 1, "the rest": 1}, "shares_of_the_highest_filled_state_percent": {"Cl 3p": 69, "Np 5f": 28, "O 2p": 1, "Np 6d": 1, "the rest": 1}, "shares_of_the_lowest_empty_state_percent": {"Np 5f": 86, "Cl 3p": 10, "Np 6d": 2, "O 2p": 1, "the rest": 1}}, "ground_state": {"method": "r²SCAN+U", "program": "dft", "energy_above_hull_meV_per_atom": 0, "magnetic_order": "antiferromagnetic"}, "notes_on_the_results": {"notes": ["The remaining notes are on the crystal's structure and ground state.", "The electrons with a U may settle in several states, and this is the lowest that a search found in this cell."]}, "run_times": {"this_property": ["r²SCAN+U single point with density of states (20 atoms, 45 k-points, 490-point k-mesh for the density of states, spin-polarised): 3.6 min on 16 vCPUs (Intel Xeon)."]}}